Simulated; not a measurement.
{"formula": "WMo2Te4Se2", "space_group": "P3m1", "property": "Seebeck coefficient against doping and temperature", "of": {"carriers": "electrons"}, "method": {"name": "Boltzmann equation at a constant relaxation time, on HSE06's bands with spin–orbit coupling, as our own script fitted them to its levels and r²SCAN's", "program": "The DFT code and BoltzTraP2 26.3.1", "known_error": "In our tests on 16 doped crystals with gaps under 1 eV in r²SCAN, it missed 66 measured coefficients by 20 μV/K in the median, and nine in ten by under 70. Our checks add no k-points between the lines that a note describes, so a value can occasionally be off by several times what they show, above all where many bands cross near an edge, as in a supercell."}, "notes": ["Each mass is that of one parabolic band with as many electrons and the same conductivity or Seebeck coefficient. Those are of the electrons alone, and count the undoped crystal's own among them.", "While one sign of carrier conducts, the coefficient depends on how the relaxation time changes with energy, and not on its length. The second set of values has scattering in proportion to the density of states, which in doped crystals missed measurements by more, nearly always falling short, and sometimes had the wrong sign.", "Doping only moves the Fermi level in the static crystal's bands, which is crude at 10²¹ per cm³. Phonon drag and polarons are left out, and whether the crystal can be so doped or so heated isn't calculated.", "The remaining notes are on the crystal's structure and ground state.", "Without spin–orbit coupling, a narrow gap in r²SCAN+rVV10 of a compound of Sb, Te, Hg or Tl can be too wide as well as too narrow."], "caution": "Some of these results are doubtful; see the notes after them.", "values": {"net_doping_per_cm3": [1e+18, 1e+19, 1e+20, 1e+21], "seebeck_coefficient_microvolt_per_K": {"300 K": [-423, -238, -74, null], "600 K": [-506, -313, -123, -61], "900 K": [-358, -348, -165, -80]}, "seebeck_coefficient_with_scattering_by_density_of_states_microvolt_per_K": {"300 K": [-340, -165, -67, null], "600 K": [-462, -272, -102, 41], "900 K": [-418, -313, -128, 36]}, "seebeck_coefficient_by_axis_microvolt_per_K": {"a": {"300 K": [-423, -238, -74, null], "600 K": [-506, -312, -122, -58], "900 K": [-358, -348, -164, -75]}, "c": {"300 K": [null, null, null, null], "600 K": [null, null, null, -136], "900 K": [null, null, null, -193]}}, "conductivity_over_relaxation_time_1e18_per_ohm_m_s": {"300 K": [0.079, 0.73, 6.5, null], "600 K": [0.067, 0.66, 6.1, 37], "900 K": [0.14, 0.62, 5.7, 34]}, "conductivity_over_relaxation_time_by_axis_1e18_per_ohm_m_s": {"a": {"300 K": [0.12, 1.1, 9.8, null], "600 K": [0.1, 0.99, 9.2, 53], "900 K": [0.21, 0.93, 8.5, 50]}, "c": {"300 K": [null, null, null, null], "600 K": [null, null, null, 4.4], "900 K": [null, null, null, 4.4]}}, "undoped_seebeck_coefficient_microvolt_per_K": {"600 K": -359, "900 K": -282}, "undoped_seebeck_coefficient_with_scattering_by_density_of_states_microvolt_per_K": {"600 K": -570, "900 K": -415}, "undoped_seebeck_coefficient_by_axis_microvolt_per_K": {"a": {"600 K": -359, "900 K": -282}, "c": {"600 K": null, "900 K": null}}, "undoped_conductivity_over_relaxation_time_1e18_per_ohm_m_s": {"600 K": 0.0066, "900 K": 0.11}, "undoped_conductivity_over_relaxation_time_by_axis_1e18_per_ohm_m_s": {"a": {"600 K": 0.01, "900 K": 0.16}, "c": {"600 K": null, "900 K": null}}, "undoped_carriers_of_each_sign_per_cm3": {"600 K": 7.6e+16, "900 K": 1.4e+18}, "fermi_level_above_the_conduction_band_bottom_eV": {"300 K": [-0.06, 0.0, 0.11, null], "600 K": [-0.19, -0.06, 0.1, 0.49], "900 K": [-0.27, -0.14, 0.07, 0.46]}, "conductivity_mass_in_electron_masses": {"300 K": [0.36, 0.39, 0.43, null], "600 K": [0.42, 0.43, 0.46, 0.77], "900 K": [0.46, 0.47, 0.5, 0.82]}, "seebeck_mass_in_electron_masses": {"300 K": [0.58, 0.62, 0.55, null], "600 K": [0.57, 0.56, 0.5, 1.0], "900 K": [0.53, 0.53, 0.5, 0.93]}, "highest_power_factor_over_relaxation_time_1e10_W_per_m_K2_s": {"300 K": 5.5, "600 K": 14, "900 K": 22}, "doping_at_that_power_factor_per_cm3": {"300 K": 9e+20, "600 K": 1e+21, "900 K": 1e+21}, "seebeck_coefficient_at_that_power_factor_microvolt_per_K": {"300 K": -39, "600 K": -61, "900 K": -80}, "with_a_coefficient_of_at_least_100_microvolt_per_K": {"highest_power_factor_over_relaxation_time_1e10_W_per_m_K2_s": {"300 K": 5.3, "600 K": 10, "900 K": 15}, "doping_at_that_power_factor_per_cm3": {"300 K": 4e+19, "600 K": 6e+19, "900 K": 1e+20}, "seebeck_coefficient_at_that_power_factor_microvolt_per_K": {"300 K": -147, "600 K": -169, "900 K": -165}}, "gap_of_these_bands_eV": 0.71}, "structure": {"cell": {"a": 3.451, "c": 21.477}, "sites": [["W", "1a", 0, 0, 0], ["Mo", "1a", 0, 0, 0.348], ["Mo", "1b", "1/3", "2/3", 0.6826], ["Te", "1a", 0, 0, 0.5974], ["Te", "1a", 0, 0, 0.7677], ["Te", "1b", "1/3", "2/3", 0.2629], ["Te", "1b", "1/3", "2/3", 0.4332], ["Se", "1b", "1/3", "2/3", 0.0752], ["Se", "1b", "1/3", "2/3", 0.9248]], "relaxed_in": "r²SCAN+rVV10", "starting_structure": "a calculated one from the Alexandria database"}, "ground_state": {"method": "r²SCAN+rVV10", "program": "dft", "energy_above_hull_meV_per_atom": 42, "magnetic_order": "none"}, "notes_on_the_results": {"notes": ["The bands are r²SCAN's, corrected by a fit to HSE06's own levels at 35 k-points. Near the edges the fit misses a point that is left out of it by about 6 meV, on average.", "The bands have a gap of 0.71 eV, against a gap of 0.50 eV in r²SCAN with spin–orbit coupling. HSE06 was made self-consistent on a thin k-mesh, which can widen a narrow gap by about 0.05 eV.", "The sums count the calculated bands' states within 1.2 eV of the band edges, with BoltzTraP2's limit on the Fermi function's argument (fd._FD_XMAX) set to 60. For the second set, our script finds the mean squared velocity at each energy in bins of 0.005 meV, on up to eight randomly shifted k-meshes.", "BoltzTraP2 interpolated the bands from 510 k-points that symmetry leaves distinct, and misses further points near the edges by about 1 meV. The crystal's lattice planes lie up to 21.5 Å apart, so each k-point near a band edge was put on a line of 16 across the zone, at right angles to those planes. As a check, the sums were repeated with lines of half as many, and with a Fourier series that is smoother from one line to the next, each time with other random shifts. That changes the given tables of Seebeck coefficients and conductivities by 5% or less, with a coefficient's size taken as at least 86 μV/K and at most 500. Any that it changes by over 5%, or doesn't give, is null, as is an axis's coefficient wherever its conductivity is. So is any mass or power factor that rests on one, or itself changes by over 10%, or whose best doping isn't settled. The values along an axis are null wherever it conducts under 2% as well as the best, since the fit's errors of a few meV can exceed the bands' own dispersion along it.", "The undoped crystal's own electrons and holes change the coefficient by 10 μV/K or more up to 10¹⁸ per cm³ at 900 K, and the second set's often at heavier doping and lower temperature too. Those values hang on the gap, and on giving electrons and holes the same relaxation time.", "The undoped values hang on the gap, and the coefficient above all on the assumption that electrons and holes have the same relaxation time. At 600 K they hold only for a perfect crystal, since a real one's defects can outnumber so few carriers. At 300 K so few carriers cross the gap that they aren't given.", "A Seebeck coefficient is also null where the Fermi level would lie over 0.5 eV beyond the gap, which wasn't calculated.", "The values without an axis are for grains of all orientations side by side. It can conduct under 5% as well along c as it does at best, so the coefficient there is of little use, and a few carriers of the other sign can set it.", "The highest power factor is sought among the dopings of 10¹⁷ to 10²¹ per cm³ that give the coefficient the carriers' own sign, and leave the Fermi level within 0.5 eV of the gap. At 300, 600 and 900 K it is still rising at one of those limits. At 300, 600 and 900 K its coefficient is under 100 μV/K in size, so the carriers' own conduction of heat would leave a poor thermoelectric."]}, "run_times": {"this_property": ["r²SCAN single point, 2 runs (9 atoms): 14 s (98 k-points) and 20 s (225 k-points) on 4 vCPUs (AMD EPYC).", "r²SCAN single point with band energies, 2 runs (9 atoms, 144 k-points): 21 s (bands at 13 k-points) and 37 s (bands at 78 k-points) on 4 vCPUs (AMD EPYC).", "r²SCAN+SOC single point with band energies, 5 runs (9 atoms, 144 k-points): from 12 s (bands at 4 k-points) to 29 s (bands at 42 k-points) on 16 vCPUs (Intel Xeon), summing to 1.8 min.", "Gaussian-process model of a hybrid's correction to the bands, 3 runs: 1 to 2 s each on 4 vCPUs (Intel Xeon), summing to 4 s.", "HSE06+SOC single point with band energies, 3 runs (9 atoms, 25 k-points, light settings): from 3.4 min (bands at 9 k-points) to 6.4 min (bands at 12 k-points) on 16 vCPUs (Intel Xeon), summing to 14 min.", "r²SCAN+SOC single point with band energies, 5 runs (9 atoms, 144 k-points, bands at 90 k-points): 34 to 78 s each on 16 vCPUs, summing to 4.2 min.", "BoltzTraP2, band interpolation and Boltzmann transport, 3 runs (9 atoms, 18 bands): from 19 s (262 irreducible k-points) to 59 s (510 irreducible k-points) on 4 vCPUs (AMD EPYC), summing to 2.1 min.", "Together these used 5.6 vCPU-hours."]}}